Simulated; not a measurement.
{"material": "A free film of polar orthorhombic (Pca2₁) ZrO2 with (100) faces, 6 layers of cations thick, in a 1×2 cell, at its crystal's own lattice, bare, doped with 1 × (1 La for Zr and 1 F for O) in the cell", "series": ["A free film of polar orthorhombic (Pca2₁) ZrO2 with (100) faces, 6 layers of cations thick, in a 1×2 cell, at its crystal's own lattice, bare, doped with 1 × (a dopant's neutral group) in the cell. What changes is the dopant.", "A free film of ZrO2, 6 layers of cations thick, with 4 in each, at its crystal's own lattice, doped with 1 × (1 La for Zr and 1 F for O) in the cell. What changes is the phase and its face.", "A free film of a compound in the phase polar orthorhombic (Pca2₁) with (100) faces, 6 layers of cations thick, in a 1×2 cell, at its crystal's own lattice, bare, doped with 1 × (1 La for the host's cation and 1 F for O) in the cell. What changes is the compound."], "method": "Plane-wave PAW DFT in VASP 6.6.1, with static nuclei and a 600 eV cutoff, on a neutral periodic film of Zr23LaO47F with 14 Å of vacuum and a dipole correction. It was cut from the crystal's r²SCAN+rVV10 structure (indexed on a cell of 5.273, 5.062 and 5.085 Å at 90.0°, 90.0° and 90.0°), with a face of 5.062 × 10.169 Å at 90.0°. Energies are on a 2×1 k-mesh that is shifted off Γ. Levels are on a 2×1 one with Γ, which can miss a band's edge, and so are HSE06's energies, as differences from r²SCAN+rVV10's. One-shot HSE06 is HSE06's energy and levels on r²SCAN+rVV10's orbitals, without self-consistency. There is no vibrational energy, substrate or electrode. The cell has 24 cation sites, 4 in each layer, so the dopants aren't dilute. At each depth the learned potential PET-MAD, with an electrostatic term of ours, searched their sites and surroundings, from the undoped film's r²SCAN+rVV10 structure. The dopants stay in the named layers of cations, or for an anion beside them, and anything that only balances their charge may lie about a layer further. The middle is only 2 layers under a face's, so it isn't the bulk. It is both central layers, which dopants may share, so the sign of the vacuum's step there can depend on which the search took. r²SCAN+rVV10 relaxed the lowest few, with every atom free and steps from PET-MAD, and the other functionals' values are single points on the lowest that keeps the phase, or failing that the lowest. For the solution energy the undoped film takes up 1 cation of hexagonal La2O3 and 1 HF and gives off 1 cation of monoclinic ZrO2 and 0.5 H2O, with molecules as free ones at 0 K. By our own mark, a doped film keeps its phase if the bonds of the half of its cations that lie furthest from the dopants are, as vectors, within 0.16 Å of the undoped film's on average.", "known_errors": ["r²SCAN+rVV10's segregation energies, against 4 estimated from annealed surfaces (Y in ZrO2 and Al2O3, Ca in MgO and Mg in Al2O3): 143% off on average (our mark is 50%), and 3 are too large in size; 4 of 4 have the right sign. This missed our marks. Their trends across dopants, and the solution energies, are unchecked.", "The crystals' ionisation energies in HSE06, one-shot or self-consistent, against 9 from photoemission on oxides and GaN: 7% off on average (our mark is 10%), and 3 are too large in size; the changes between them are 71% off (mark 50%), and 24 of 27 go the right way. This missed our marks.", "A search with twice the effort, from another seed, found a lower form, by over 0.05 eV a cell, in 3 of 35 of the dopants' depths that keep their phase. The largest gain was 1.05 eV a cell, or 70% of their mean solution energy.", "In PBEsol, Quantum ESPRESSO's energies for each area differ from VASP's by 1.1% on average, in 82 of our bare films.", "On average over the 319 of our bare ZrO2 films that had both, one-shot HSE06 differs from self-consistent HSE06 by 0.2% in the energy for each area, +0.05 eV (+0.6%) in the ionisation energy and +0.12 eV (+2.4%) in the gap.", "A dopant's own empty level may be further off. One-shot gaps are wider than self-consistent ones by 10% in TiO2, 32% in CeO2, and within 5% of them in our other compounds that had both.", "A doped film often has several nearly tied forms, and which is lowest can change the vacuum's step by 1 eV, or as much as its whole size."], "doubts": ["Some of these results are doubtful; see the notes after them."], "thickness_at_the_crystal's_density_nm": 1.58, "segregation_energy_eV_per_La": {"about": "The film's energy with the dopants there, over that with them in its middle.", "in the top layer": {"r²SCAN+rVV10": -2.095, "r²SCAN": -2.054, "PBEsol": -1.898, "LDA": -1.92, "one-shot HSE06": -2.067, "methods_agree_on_the_sign": "yes"}, "in the second layer": {"r²SCAN+rVV10": -0.43, "r²SCAN": -0.419, "PBEsol": -0.586, "LDA": -0.648, "one-shot HSE06": -0.525, "methods_agree_on_the_sign": "yes"}}, "about_the_edges": "Against the vacuum beside each face. The film's own edges are its last filled and first empty levels, wherever in the film they lie.", "the_undoped_film's_own_edges_eV": {"r²SCAN+rVV10": {"top": {"ionisation_energy": 7.57, "electron_affinity": 3.57}, "bottom": {"ionisation_energy": 7.57, "electron_affinity": 3.57}, "gap": 4.01}, "one-shot HSE06": {"top": {"ionisation_energy": 8.34, "electron_affinity": 3.12}, "bottom": {"ionisation_energy": 8.34, "electron_affinity": 3.12}, "gap": 5.21}}, "about_the_sites": "Coordinations are Hoppe's effective ones, with their weighted bond lengths, and charges are Bader's.", "with_the_dopants": {"in the top layer": {"search": "PET-MAD relaxed 574 starts, of which 41 left the phase, and r²SCAN+rVV10 relaxed 4. Of PET-MAD's starts, 2 came from the forms that like dopants or hosts take. The others ended -0.12 (out of the phase), +0.04 and +0.12 eV from this one.", "r²SCAN+rVV10_change_in_the_bonds_far_from_them_A": 0.01, "that_change_in_each_layer_from_the_top_A": [0.31, 0.11, 0.03, 0.01, 0.01, 0.0], "solution_energy_eV_per_La": {"r²SCAN+rVV10": -2.431, "r²SCAN": -2.358, "PBEsol": -2.235, "LDA": -2.524, "one-shot HSE06": -2.354, "methods_agree_on_the_sign": "yes"}, "change_from_the_undoped_film_in_the_top's_vacuum_over_the_bottom's_eV": {"r²SCAN+rVV10": -0.79, "r²SCAN": -0.78, "PBEsol": -0.75, "LDA": -0.75}, "the_film's_own_edges_eV": {"r²SCAN+rVV10": {"top": {"ionisation_energy": 6.8, "electron_affinity": 2.78}, "bottom": {"ionisation_energy": 7.58, "electron_affinity": 3.56}, "gap": 4.02}, "one-shot HSE06": {"top": {"ionisation_energy": 7.56, "electron_affinity": 2.34}, "bottom": {"ionisation_energy": 8.34, "electron_affinity": 3.12}, "gap": 5.22}}, "r²SCAN+rVV10_sites": [{"what": "La", "depth_under_the_top_layer_A": -0.47, "coordination": 3.9, "bond_A": 2.304, "bader_charge_e": 2.19}, {"what": "F", "depth_under_the_top_layer_A": -1.2, "distances_to_those_before_A": [2.51], "as": "1 F on 2 cations at 2.29 Å, -0.80 e"}]}, "in the second layer": {"search": "PET-MAD relaxed 624 starts, of which 77 left the phase, and r²SCAN+rVV10 relaxed 5. Of PET-MAD's starts, 4 came from the forms that like dopants or hosts take. The others ended +0.18, +0.26, +0.42 and +0.45 eV from this one.", "r²SCAN+rVV10_change_in_the_bonds_far_from_them_A": 0.02, "that_change_in_each_layer_from_the_top_A": [0.57, 0.3, 0.11, 0.03, 0.01, 0.01], "solution_energy_eV_per_La": {"r²SCAN+rVV10": -0.765, "r²SCAN": -0.723, "PBEsol": -0.923, "LDA": -1.251, "one-shot HSE06": -0.813, "methods_agree_on_the_sign": "yes"}, "change_from_the_undoped_film_in_the_top's_vacuum_over_the_bottom's_eV": {"r²SCAN+rVV10": 0.55, "r²SCAN": 0.55, "PBEsol": 0.49, "LDA": 0.5}, "the_film's_own_edges_eV": {"r²SCAN+rVV10": {"top": {"ionisation_energy": 8.13, "electron_affinity": 4.12}, "bottom": {"ionisation_energy": 7.58, "electron_affinity": 3.57}, "gap": 4.01}, "one-shot HSE06": {"top": {"ionisation_energy": 8.9, "electron_affinity": 3.67}, "bottom": {"ionisation_energy": 8.35, "electron_affinity": 3.12}, "gap": 5.22}}, "r²SCAN+rVV10_sites": [{"what": "La", "depth_under_the_top_layer_A": 2.6, "coordination": 6.7, "bond_A": 2.375, "bader_charge_e": 2.16}, {"what": "F", "depth_under_the_top_layer_A": 1.9, "distances_to_those_before_A": [2.36], "as": "1 F on 3 cations at 2.34 Å, -0.83 e"}]}, "in the middle": {"search": "PET-MAD relaxed 575 starts, of which 68 left the phase, and r²SCAN+rVV10 relaxed 3. Of PET-MAD's starts, 3 came from the forms that like dopants or hosts take. The others ended +0.05 and +0.07 eV from this one.", "r²SCAN+rVV10_change_in_the_bonds_far_from_them_A": 0.04, "that_change_in_each_layer_from_the_top_A": [0.02, 0.03, 0.08, 0.19, 0.26, 0.09], "solution_energy_eV_per_La": {"r²SCAN+rVV10": -0.335, "r²SCAN": -0.304, "PBEsol": -0.337, "LDA": -0.603, "one-shot HSE06": -0.287, "methods_agree_on_the_sign": "yes"}, "change_from_the_undoped_film_in_the_top's_vacuum_over_the_bottom's_eV": {"r²SCAN+rVV10": 0.28, "r²SCAN": 0.28, "PBEsol": 0.25, "LDA": 0.26}, "the_film's_own_edges_eV": {"r²SCAN+rVV10": {"top": {"ionisation_energy": 7.58, "electron_affinity": 3.76}, "bottom": {"ionisation_energy": 7.29, "electron_affinity": 3.47}, "gap": 3.82}, "one-shot HSE06": {"top": {"ionisation_energy": 8.34, "electron_affinity": 3.31}, "bottom": {"ionisation_energy": 8.06, "electron_affinity": 3.03}, "gap": 5.03}}, "r²SCAN+rVV10_sites": [{"what": "La", "depth_under_the_top_layer_A": 8.0, "coordination": 7.4, "bond_A": 2.388, "bader_charge_e": 2.17}, {"what": "F", "depth_under_the_top_layer_A": 8.87, "distances_to_those_before_A": [2.31], "as": "1 F on 3 cations at 2.24 Å, -0.81 e"}]}}, "r²SCAN+rVV10_structure_with_the_dopants_in_the_top_layer": {"cell_A": [[5.062, 0.0, 0.0], [0.0, 10.169, 0.0], [0.0, 0.0, 29.5]], "fractional_positions": {"F": "0.5495 0.9638 0.7634", "O": "0.8665 0.2561 0.7568; 0.4333 0.4856 0.7545; 0.0350 0.7679 0.7523; 0.9298 0.5379 0.6962; 0.9824 0.0264 0.6948; 0.5016 0.7467 0.6868; 0.4619 0.2538 0.6815; 0.5096 0.9939 0.6699; 0.4572 0.5054 0.6656; 0.9505 0.2910 0.6607; 0.9856 0.7758 0.6596; 0.0642 0.0459 0.6062; 0.0498 0.5380 0.6045; 0.5326 0.7522 0.5937; 0.5387 0.2488 0.5917; 0.5346 0.0001 0.5805; 0.5286 0.5004 0.5792; 0.0583 0.7952 0.5685; 0.0594 0.2922 0.5672; 0.9448 0.0447 0.5159; 0.9443 0.5451 0.5154; 0.4715 0.7496 0.5028; 0.4701 0.2497 0.5019; 0.4725 0.9995 0.4906; 0.4718 0.4994 0.4901; 0.9454 0.7942 0.4777; 0.9436 0.2950 0.4773; 0.0580 0.0432 0.4256; 0.0561 0.5429 0.4252; 0.5312 0.7497 0.4133; 0.5319 0.2496 0.4130; 0.5298 0.9992 0.3993; 0.5285 0.4992 0.3989; 0.0560 0.7910 0.3881; 0.0561 0.2906 0.3877; 0.9596 0.0337 0.3343; 0.9600 0.5334 0.3341; 0.4831 0.7490 0.3252; 0.4823 0.2490 0.3250; 0.4837 0.9980 0.3053; 0.4842 0.4979 0.3050; 0.9655 0.7769 0.2983; 0.9643 0.2772 0.2979; 0.0038 0.0097 0.2421; 0.0042 0.5100 0.2419; 0.4956 0.7464 0.2367; 0.4949 0.2458 0.2366", "La": "0.2437 0.1440 0.7387", "Zr": "0.2468 0.6256 0.7208; 0.7051 0.3844 0.7164; 0.7809 0.8691 0.7150; 0.7436 0.1269 0.6377; 0.7368 0.6219 0.6346; 0.2756 0.8822 0.6281; 0.2621 0.3686 0.6257; 0.2613 0.6249 0.5467; 0.2692 0.1225 0.5460; 0.7399 0.8736 0.5368; 0.7376 0.3737 0.5363; 0.7380 0.6238 0.4563; 0.7389 0.1242 0.4563; 0.2660 0.8732 0.4468; 0.2659 0.3734 0.4465; 0.2630 0.1247 0.3657; 0.2617 0.6250 0.3656; 0.7414 0.8735 0.3570; 0.7411 0.3734 0.3568; 0.7442 0.1275 0.2732; 0.7450 0.6275 0.2732; 0.2585 0.8722 0.2684; 0.2583 0.3722 0.2682"}}, "notes_on_the_results": {"doubts": ["The film with the dopants in the top layer is only metastable. Another, in which the bonds far from them change by 0.30 Å, lies 0.12 eV a cell lower in r²SCAN+rVV10. No barrier towards the lower film was calculated, so this one may only rest on a shoulder on the way there.", "The undoped film may have such a lower form too, whether or not its own record has found one, so this doesn't show that the dopants cause it."]}, "run_times": ["a crystal's r²SCAN+rVV10 relaxation in VASP, with steps from PET-MAD, 2 runs (12 atoms): 274 to 1,361 s each on 16 vCPUs (AMD EPYC).", "a search of the faces with the learned potential PET-MAD, 4 runs (36 to 72 atoms): 157 to 364 s each on 16 vCPUs (AMD EPYC, Intel Xeon).", "a film's r²SCAN+rVV10 relaxation in VASP, with steps from PET-MAD, 17 runs (36 to 72 atoms): 689 to 2,457 s each on 16 vCPUs (AMD EPYC, Intel Xeon).", "a search of the dopants' sites with the learned potential PET-MAD, 12 runs (72 atoms): 194 to 931 s each on 32 vCPUs (AMD EPYC, Intel Xeon).", "a search of the dopants' sites with the learned potential PET-MAD, 4 runs (72 atoms): 28 to 177 s each on 8 vCPUs (AMD EPYC).", "a film's single points in VASP, in r²SCAN+rVV10, r²SCAN, PBEsol and the LDA, with Bader's charges by critic2, 4 runs (72 atoms): 1,778 to 2,478 s each on 16 vCPUs (AMD EPYC).", "a film's one-shot HSE06 single point in VASP, after one in r²SCAN+rVV10, 4 runs (72 atoms): 1,157 to 1,564 s each on 16 vCPUs (AMD EPYC).", "a crystal's single points in VASP, in r²SCAN+rVV10, r²SCAN, PBEsol and the LDA, with Bader's charges by critic2, 2 runs (5 to 24 atoms): 186 to 497 s each on 8 vCPUs (AMD EPYC).", "a crystal's one-shot HSE06 single point in VASP, after one in r²SCAN+rVV10 (24 atoms): 267 s on 16 vCPUs (AMD EPYC).", "a crystal's r²SCAN+rVV10 relaxation in VASP, with steps from PET-MAD (5 atoms): 461 s on 8 vCPUs (AMD EPYC).", "a crystal's one-shot HSE06 single point in VASP, after one in r²SCAN+rVV10, 2 runs (5 to 12 atoms): 155 to 197 s each on 8 vCPUs (AMD EPYC).", "a crystal's single points in VASP, in r²SCAN+rVV10, r²SCAN, PBEsol and the LDA, with Bader's charges by critic2 (12 atoms): 179 s on 16 vCPUs (AMD EPYC).", "a molecule's r²SCAN+rVV10 relaxation in VASP, and its single points in the other functionals, 2 runs (2 to 3 atoms): 457 to 496 s each on 16 vCPUs (AMD EPYC)."]}